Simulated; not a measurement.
{"material": "amorphous Nb₂O₅ on monolayer MoSe₂", "family": "amorphous insulators on monolayer channels", "design": {"channel": "MoSe2", "host": "Nb", "guest": null, "share": 0.2, "nitrogen": 0}, "what": "one periodic stack of amorphous Nb₂O₅ and monolayer MoSe₂, with two interfaces", "formula": "Mo12Nb34H8O89Se24", "method": "A stack is periodic, with one perfect trigonal prismatic sheet of 12 formula units between the two faces of a film of the insulator. The film was melted and quenched alone by the learned potential PET-MAD, with every mass set to 25 u, and four hydrogens on each face, which extra anions balance (two H₂O in an oxide). Restraints kept it within 21 Å, the anions apart, and each hydrogen on an anion near its face. That potential, with D3's dispersion, laid the sheet on the film and set the stack's height. Then r²SCAN+rVV10 relaxed its atoms for up to about eight steps at Γ, and r²SCAN at one other k-point lined up the sheet and the film's middle by the potentials at their atoms. The insulator's edges are medians over 6 cells of the glass alone, which PET-MAD quenched and r²SCAN relaxed. They are from PBE0 with 1/ε∞ of exact exchange, in one snapshot of PET-MAD's zero-point and 300 K vibrations. The sheet is cut from the 2H crystal, as r²SCAN+rVV10 relaxes that. Its edges are the free sheet's in HSE06, each moved as spin–orbit coupling moves r²SCAN's. The code is our DFT code, but for the crystal, the spin–orbit shifts and the glass's ε∞, which are VASP's.", "check_against_measurements": {"summary": "This method failed its check, against 20 barriers for holes by photoemission on MoS₂ and WS₂ of one or more layers. A change of insulator was 1.31 eV off (root mean square), where 0.5 was allowed and predicting no change gives 1.28. The values were 1.0 eV off, and the worst, one each of TiO₂ and ZnO, 2.5 eV. Three changes of channel on silica were 0.95 eV off, against 0.57. Six conduction edges by internal photoemission were from 0.4 eV too low to 1.4 eV too high. These figures are from before hydrogen was tethered to the anions in the melt. The channel's gap, which the barrier for electrons subtracts, is unchecked, as are the density, the permittivity and the bonds.", "properties": {}}, "caveats": ["The barriers rest on the dipoles of the film's faces, which the potential and the assumed amount of hydrogen set, and the standard errors leave that out. The potential feels no long-range field, and nothing keeps a film unpolarised. So a stack's barriers are for the film's middle, between faces whose own can differ by 2 eV. An insulator that is grown on a sheet may meet it quite differently, and its screening of the sheet's gap isn't included.", "A stack has a gap if r²SCAN gives it over 0.3 eV at its one k-point. The others are averaged in, and the mean is unsound if they are the majority.", "By our own rule, a cell is partly crystallised if its cations' strongest Bragg peak is over half a perfect crystal's. Glassy ones have 0.15 to 0.4 of it, and some lie between.", "The hybrid's gaps of these glasses can miss those of real films by about 2 eV either way. Silica's is 9.9 eV against a measured 8.9 (Afanas'ev and Stesmans, 2000).", "The quick quench leaves defects in some films, such as molecules of water, or silicon with under four anions."], "this_stack": {"electron_barrier_ev": -0.26, "hole_barrier_ev": 3.729, "r2scan_gap_at_one_k_point_ev": 0.854}, "mean_of_all_stacks": {"electron_barrier_ev": -0.175, "hole_barrier_ev": 3.644, "percent_with_a_gap": 100.0}, "partly_crystallised": false, "strongest_bragg_peak_of_the_cations": 0.303, "closest_pair_across_without_hydrogen": {"atoms": "Se–O", "angstrom": 2.92}, "hydrogens_on_no_anion": 0, "oxygens_with_two_or_more_hydrogens": 2, "quench_ps": 14.7, "structure_from_learned_potential": {"lattice_angstrom": [[11.46, 0.0, 0.0], [-5.73, 9.924, 0.0], [0.0, 0.0, 26.201]], "sites_fractional": [["Mo", 0.1303, 0.6392, 0.0644], ["Se", 0.7972, 0.3056, 0.0016], ["Se", 0.7975, 0.3063, 0.1279], ["Mo", 0.2974, 0.9734, 0.0646], ["Se", 0.9633, 0.6393, 0.0013], ["Se", 0.9642, 0.6399, 0.1278], ["Mo", 0.1306, 0.1399, 0.0644], ["Se", 0.7928, 0.8044, 0.0037], ["Se", 0.7973, 0.8061, 0.1287], ["Mo", 0.2976, 0.4741, 0.0641], ["Se", 0.9625, 0.1383, 0.0015], ["Se", 0.9654, 0.1404, 0.1282], ["Mo", 0.4637, 0.8058, 0.0654], ["Se", 0.1297, 0.4727, 0.0012], ["Se", 0.1306, 0.4728, 0.1272], ["Mo", 0.4642, 0.307, 0.0646], ["Se", 0.1304, 0.9726, 0.0015], ["Se", 0.1296, 0.9724, 0.1271], ["Mo", 0.6286, 0.6385, 0.066], ["Se", 0.2974, 0.3066, 0.001], ["Se", 0.2976, 0.3079, 0.1268], ["Mo", 0.7966, 0.973, 0.0657], ["Se", 0.4653, 0.641, 0.0016], ["Se", 0.4618, 0.6386, 0.1284], ["Mo", 0.6309, 0.1398, 0.0651], ["Se", 0.2979, 0.8061, 0.0015], ["Se", 0.2962, 0.8068, 0.1276], ["Mo", 0.7975, 0.4725, 0.0649], ["Se", 0.4648, 0.1401, 0.0016], ["Se", 0.4633, 0.1402, 0.1279], ["Mo", 0.9628, 0.8055, 0.0645], ["Se", 0.6311, 0.4742, 0.002], ["Se", 0.6307, 0.4719, 0.1284], ["Mo", 0.9637, 0.306, 0.0647], ["Se", 0.63, 0.9723, 0.0027], ["Se", 0.6299, 0.9731, 0.1288], ["O", 0.6255, 0.8882, 0.7859], ["Nb", 0.7201, 0.5674, 0.7647], ["Nb", 0.5507, 0.0157, 0.4966], ["O", 0.3917, 0.2792, 0.7005], ["O", 0.778, 0.0954, 0.7381], ["O", 0.1341, 0.61, 0.4107], ["O", 0.3892, 0.6084, 0.8487], ["O", 0.4113, 0.4847, 0.575], ["O", 0.6237, 0.1264, 0.8115], ["O", 0.1702, 0.7955, 0.6043], ["Nb", 0.1603, 0.4546, 0.3993], ["O", 0.5404, 0.5298, 0.7887], ["Nb", 0.2052, 0.1786, 0.5074], ["O", 0.3364, 0.4035, 0.2693], ["O", 0.8731, 0.2688, 0.5551], ["Nb", 0.5568, 0.2619, 0.662], ["Nb", 0.8388, 0.0176, 0.4705], ["O", 0.165, 0.0701, 0.4467], ["O", 0.4328, 0.6725, 0.7483], ["Nb", 0.2275, 0.453, 0.8233], ["Nb", 0.2335, 0.203, 0.7416], ["Nb", 0.5386, 0.9833, 0.7539], ["O", 0.275, 0.5635, 0.3324], ["O", 0.6996, 0.3155, 0.6192], ["Nb", 0.4169, 0.4013, 0.413], ["O", 0.9299, 0.525, 0.5822], ["O", 0.7198, 0.8505, 0.4265], ["Nb", 0.0584, 0.5724, 0.477], ["O", 0.046, 0.865, 0.8212], ["Nb", 0.755, 0.7945, 0.3556], ["Nb", 0.6982, 0.2857, 0.7739], ["Nb", 0.8811, 0.8395, 0.8531], ["O", 0.7301, 0.6603, 0.3071], ["O", 0.5556, 0.6981, 0.5134], ["O", 0.577, 0.1517, 0.719], ["O", 0.875, 0.4511, 0.4853], ["O", 0.941, 0.0938, 0.4045], ["O", 0.726, 0.0985, 0.4375], ["O", 0.9441, 0.1048, 0.6213], ["Nb", 0.7494, 0.736, 0.6378], ["O", 0.3584, 0.5594, 0.4283], ["O", 0.2625, 0.0691, 0.5383], ["O", 0.6375, 0.1901, 0.5238], ["Nb", 0.2927, 0.9761, 0.594], ["O", 0.9095, 0.7975, 0.3883], ["Nb", 0.8213, 0.9726, 0.7555], ["O", 0.9367, 0.8842, 0.9148], ["Nb", 0.6412, 0.1501, 0.3844], ["Nb", 0.2224, 0.2148, 0.2794], ["O", 0.6976, 0.6321, 0.5774], ["O", 0.7053, 0.32, 0.3872], ["O", 0.3899, 0.5064, 0.6722], ["O", 0.9223, 0.9086, 0.4831], ["O", 0.4118, 0.9474, 0.5444], ["O", 0.1713, 0.6209, 0.5335], ["O", 0.2332, 0.3308, 0.3898], ["O", 0.4707, 0.3175, 0.6126], ["Nb", 0.333, 0.3531, 0.6346], ["Nb", 0.4259, 0.5715, 0.3088], ["O", 0.7488, 0.7579, 0.7761], ["O", 0.2541, 0.3109, 0.7973], ["Nb", 0.44, 0.7019, 0.6748], ["Nb", 0.3384, 0.0667, 0.3833], ["O", 0.7901, 0.6373, 0.8443], ["Nb", 0.0271, 0.5427, 0.7463], ["O", 0.7045, 0.9808, 0.518], ["O", 0.6752, 0.4048, 0.8126], ["O", 0.7257, 0.0406, 0.8908], ["O", 0.0419, 0.561, 0.6775], ["Nb", 0.0193, 0.0133, 0.659], ["Nb", 0.0124, 0.2513, 0.5762], ["Nb", 0.5454, 0.6898, 0.8055], ["O", 0.5559, 0.7157, 0.3614], ["O", 0.2411, 0.6652, 0.2366], ["O", 0.4349, 0.0738, 0.6385], ["O", 0.5115, 0.8914, 0.6919], ["O", 0.8245, 0.8987, 0.6886], ["O", 0.014, 0.1587, 0.5085], ["O", 0.4947, 0.6936, 0.2538], ["O", 0.659, 0.3913, 0.7184], ["O", 0.1974, 0.255, 0.575], ["O", 0.4911, 0.4686, 0.3489], ["O", 0.0889, 0.4122, 0.4643], ["O", 0.5935, 0.7539, 0.6336], ["O", 0.0314, 0.0634, 0.734], ["O", 0.8237, 0.9451, 0.3194], ["O", 0.8962, 0.6021, 0.7578], ["O", 0.4735, 0.8402, 0.4551], ["O", 0.8839, 0.3658, 0.7687], ["O", 0.1949, 0.8963, 0.3983], ["O", 0.3664, 0.9203, 0.7729], ["O", 0.7179, 0.6218, 0.6909], ["Nb", 0.5512, 0.5323, 0.5314], ["O", 0.4697, 0.0676, 0.3424], ["O", 0.482, 0.0673, 0.4386], ["O", 0.2582, 0.1195, 0.3311], ["O", 0.8961, 0.0015, 0.8228], ["O", 0.0083, 0.3406, 0.358], ["O", 0.6408, 0.4226, 0.5273], ["Nb", 0.9197, 0.153, 0.3415], ["O", 0.146, 0.4746, 0.7651], ["O", 0.352, 0.3396, 0.4901], ["O", 0.227, 0.1403, 0.2231], ["Nb", 0.1662, 0.8772, 0.77], ["O", 0.6694, 0.7828, 0.8685], ["O", 0.1479, 0.7005, 0.7811], ["O", 0.2951, 0.6732, 0.6388], ["O", 0.184, 0.0384, 0.6332], ["Nb", 0.7625, 0.369, 0.5456], ["O", 0.1673, 0.238, 0.6743], ["O", 0.7512, 0.1332, 0.3298], ["O", 0.4274, 0.2466, 0.4114], ["O", 0.0884, 0.8658, 0.711], ["O", 0.0399, 0.7372, 0.4785], ["O", 0.1058, 0.4226, 0.606], ["O", 0.5669, 0.5419, 0.4516], ["O", 0.1121, 0.39, 0.872], ["O", 0.9315, 0.853, 0.6169], ["O", 0.2671, 0.0793, 0.7714], ["Nb", 0.0369, 0.8705, 0.4405], ["Nb", 0.1056, 0.5983, 0.6047], ["Nb", 0.5243, 0.7167, 0.4443], ["O", 0.0416, 0.1778, 0.2876], ["H", 0.4263, 0.7099, 0.2383], ["H", 0.2135, 0.6305, 0.2708], ["H", 0.7059, 0.5691, 0.316], ["H", 0.1855, 0.5912, 0.2141], ["H", 0.8158, 0.0777, 0.8772], ["H", 0.6819, 0.0714, 0.8668], ["H", 0.6715, 0.8664, 0.8799], ["H", 0.7822, 0.5672, 0.8666]]}, "structure_after_r2scan": {"lattice_angstrom": [[11.46, 0.0, 0.0], [-5.73, 9.924, 0.0], [0.0, 0.0, 26.201]], "sites_fractional": [["Mo", 0.0998, 0.6507, 0.0712], ["Se", 0.7667, 0.3161, 0.008], ["Se", 0.7671, 0.3174, 0.1349], ["Mo", 0.2674, 0.9841, 0.0721], ["Se", 0.9333, 0.6505, 0.0073], ["Se", 0.9332, 0.6508, 0.1344], ["Mo", 0.1004, 0.1506, 0.0715], ["Se", 0.7653, 0.8172, 0.0081], ["Se", 0.767, 0.8168, 0.1349], ["Mo", 0.2673, 0.4844, 0.0708], ["Se", 0.9331, 0.1498, 0.0081], ["Se", 0.9338, 0.1502, 0.1351], ["Mo", 0.4331, 0.8166, 0.0718], ["Se", 0.0996, 0.4837, 0.0078], ["Se", 0.101, 0.4845, 0.1345], ["Mo", 0.4337, 0.3171, 0.0714], ["Se", 0.1025, 0.985, 0.0085], ["Se", 0.0981, 0.982, 0.1344], ["Mo", 0.5999, 0.6503, 0.0715], ["Se", 0.267, 0.3169, 0.0076], ["Se", 0.2671, 0.3187, 0.1341], ["Mo", 0.7664, 0.9835, 0.0717], ["Se", 0.4342, 0.6514, 0.0076], ["Se", 0.4332, 0.6496, 0.1347], ["Mo", 0.6001, 0.1503, 0.0718], ["Se", 0.2672, 0.8178, 0.0082], ["Se", 0.2661, 0.8166, 0.1352], ["Mo", 0.7671, 0.4836, 0.0712], ["Se", 0.4336, 0.15, 0.0082], ["Se", 0.4342, 0.1511, 0.1351], ["Mo", 0.9329, 0.817, 0.0707], ["Se", 0.6002, 0.4838, 0.0079], ["Se", 0.6004, 0.4836, 0.1348], ["Mo", 0.9334, 0.3167, 0.0716], ["Se", 0.5991, 0.9831, 0.0085], ["Se", 0.5998, 0.9832, 0.1353], ["O", 0.6313, 0.8788, 0.7841], ["Nb", 0.7431, 0.5703, 0.7642], ["Nb", 0.5585, 0.0113, 0.4912], ["O", 0.4021, 0.2746, 0.6957], ["O", 0.7829, 0.0897, 0.738], ["O", 0.1255, 0.5891, 0.4169], ["O", 0.4085, 0.6124, 0.847], ["O", 0.4089, 0.4877, 0.5727], ["O", 0.6458, 0.1318, 0.8101], ["O", 0.1928, 0.7995, 0.6021], ["Nb", 0.157, 0.4367, 0.4102], ["O", 0.5634, 0.5319, 0.7898], ["Nb", 0.2185, 0.1796, 0.5022], ["O", 0.3274, 0.4112, 0.2605], ["O", 0.8725, 0.2578, 0.5564], ["Nb", 0.5683, 0.2665, 0.6594], ["Nb", 0.8455, 0.0062, 0.4664], ["O", 0.1749, 0.0547, 0.4442], ["O", 0.432, 0.6533, 0.7524], ["Nb", 0.2562, 0.4925, 0.8011], ["Nb", 0.2444, 0.2095, 0.7383], ["Nb", 0.5483, 0.9855, 0.7562], ["O", 0.2637, 0.5392, 0.3438], ["O", 0.7101, 0.323, 0.6156], ["Nb", 0.4183, 0.3928, 0.414], ["O", 0.9597, 0.5245, 0.5618], ["O", 0.7211, 0.8389, 0.4237], ["Nb", 0.0508, 0.5616, 0.4831], ["O", 0.065, 0.8577, 0.8201], ["Nb", 0.7486, 0.7786, 0.3534], ["Nb", 0.7216, 0.2853, 0.7681], ["Nb", 0.9002, 0.8387, 0.8526], ["O", 0.7198, 0.6361, 0.3092], ["O", 0.5714, 0.6936, 0.5116], ["O", 0.5885, 0.15, 0.7169], ["O", 0.8673, 0.4273, 0.4756], ["O", 0.9421, 0.0734, 0.4014], ["O", 0.7258, 0.0878, 0.4315], ["O", 0.9586, 0.1016, 0.617], ["Nb", 0.756, 0.7349, 0.6387], ["O", 0.3564, 0.5465, 0.4347], ["O", 0.2684, 0.0668, 0.5342], ["O", 0.6444, 0.1896, 0.5163], ["Nb", 0.3063, 0.9789, 0.5902], ["O", 0.9067, 0.7868, 0.3856], ["Nb", 0.8355, 0.9724, 0.7551], ["O", 0.9462, 0.8741, 0.9151], ["Nb", 0.642, 0.1424, 0.3785], ["Nb", 0.2335, 0.2222, 0.2785], ["O", 0.69, 0.6226, 0.5815], ["O", 0.701, 0.311, 0.3824], ["O", 0.3937, 0.4974, 0.6715], ["O", 0.9258, 0.8987, 0.4801], ["O", 0.4246, 0.9507, 0.5404], ["O", 0.203, 0.637, 0.5295], ["O", 0.2225, 0.304, 0.4142], ["O", 0.4867, 0.3285, 0.6081], ["Nb", 0.3413, 0.3525, 0.6299], ["Nb", 0.4044, 0.5639, 0.305], ["O", 0.7719, 0.7618, 0.7759], ["O", 0.2656, 0.3315, 0.7888], ["Nb", 0.4397, 0.6923, 0.68], ["Nb", 0.338, 0.0604, 0.382], ["O", 0.8079, 0.6367, 0.8436], ["Nb", 0.043, 0.5467, 0.7299], ["O", 0.7106, 0.9768, 0.5134], ["O", 0.7076, 0.4075, 0.8088], ["O", 0.7332, 0.0277, 0.8946], ["O", 0.0246, 0.563, 0.6621], ["Nb", 0.0321, 0.0097, 0.6578], ["Nb", 0.0175, 0.2427, 0.5702], ["Nb", 0.5688, 0.6908, 0.81], ["O", 0.5483, 0.693, 0.3634], ["O", 0.2658, 0.63, 0.2542], ["O", 0.4486, 0.0797, 0.6349], ["O", 0.4942, 0.8763, 0.6967], ["O", 0.8359, 0.8995, 0.6882], ["O", 0.0193, 0.1489, 0.504], ["O", 0.5247, 0.7137, 0.2632], ["O", 0.6733, 0.3913, 0.716], ["O", 0.2055, 0.2497, 0.5691], ["O", 0.4467, 0.4402, 0.3445], ["O", 0.0888, 0.404, 0.4769], ["O", 0.5967, 0.7515, 0.6417], ["O", 0.0393, 0.0741, 0.7323], ["O", 0.8169, 0.9316, 0.3179], ["O", 0.9187, 0.6079, 0.756], ["O", 0.4777, 0.832, 0.453], ["O", 0.9043, 0.3691, 0.754], ["O", 0.1911, 0.8859, 0.3905], ["O", 0.3817, 0.9356, 0.7793], ["O", 0.7325, 0.6228, 0.6915], ["Nb", 0.552, 0.5235, 0.5307], ["O", 0.4689, 0.0646, 0.3391], ["O", 0.4806, 0.0554, 0.4341], ["O", 0.2663, 0.1304, 0.3327], ["O", 0.9087, 0.9991, 0.8231], ["O", 0.0115, 0.3189, 0.3665], ["O", 0.6604, 0.4337, 0.5253], ["Nb", 0.9203, 0.1397, 0.3392], ["O", 0.1699, 0.487, 0.7368], ["O", 0.3822, 0.337, 0.4943], ["O", 0.243, 0.1411, 0.2259], ["Nb", 0.1774, 0.8817, 0.7657], ["O", 0.6883, 0.7844, 0.8696], ["O", 0.1775, 0.7138, 0.7579], ["O", 0.2954, 0.6593, 0.6402], ["O", 0.1934, 0.0365, 0.6281], ["Nb", 0.771, 0.3639, 0.5394], ["O", 0.1776, 0.2322, 0.6698], ["O", 0.7588, 0.133, 0.325], ["O", 0.4342, 0.2418, 0.4115], ["O", 0.0923, 0.8858, 0.709], ["O", 0.0391, 0.728, 0.4765], ["O", 0.1175, 0.4185, 0.5992], ["O", 0.5732, 0.5356, 0.4479], ["O", 0.1251, 0.4493, 0.8423], ["O", 0.936, 0.8493, 0.6154], ["O", 0.2722, 0.0846, 0.77], ["Nb", 0.0393, 0.8592, 0.436], ["Nb", 0.1339, 0.5987, 0.5972], ["Nb", 0.5259, 0.706, 0.4429], ["O", 0.0475, 0.172, 0.2874], ["H", 0.487, 0.7581, 0.2436], ["H", 0.1919, 0.617, 0.2759], ["H", 0.6916, 0.5436, 0.3173], ["H", 0.2252, 0.5902, 0.2215], ["H", 0.8258, 0.0717, 0.8828], ["H", 0.6914, 0.0658, 0.8732], ["H", 0.6905, 0.8682, 0.8828], ["H", 0.809, 0.5682, 0.8647]]}, "definitions": "The barrier for holes is the channel's valence edge less the insulator's, and that for electrons is the insulator's conduction edge less the channel's. By our own rule, the glass's valence edge passes over one filled level for every 20 anions, which in oxides usually puts it 0.2 to 0.7 eV under the highest, and with nitrogen can put it further. Its conduction edge passes over up to as many empty levels that are spread over fewer than ten atoms.", "run_times": ["r²SCAN and HSE06 on the channel in our DFT code, 2 runs (3 to 12 atoms): 10 to 58 s each on 16 vCPUs (AMD EPYC).", "melt, quench and vibrations of the glass with PET-MAD, 6 runs (98 atoms): 1,696 to 1,790 s each on 4 vCPUs (Intel Xeon).", "r²SCAN relaxation of the glass in our DFT code, 6 runs (98 atoms): 217 to 749 s each on 16 vCPUs (AMD EPYC, Intel Xeon).", "levels of the glass in our DFT code, once with HSE06 and twice with dielectric-dependent PBE0, 6 runs (98 atoms): 242 to 459 s each on 16 vCPUs (AMD EPYC).", "melt and quench of the film with PET-MAD, 16 runs (131 atoms): 1,383 to 2,954 s each on 4 vCPUs (AMD EPYC, Intel Xeon).", "relaxation of the sheet on the film with PET-MAD and D3, 16 runs (167 atoms): 237 to 698 s each on 4 vCPUs (AMD EPYC, Intel Xeon).", "r²SCAN+rVV10 relaxation of the stack in our DFT code, 16 runs (167 atoms): 83 to 204 s each on 16 vCPUs (AMD EPYC, Intel Xeon)."]}